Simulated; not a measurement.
{"material": "amorphous Ti₀.₉Al₀.₁O₁.₉₅ on monolayer MoS₂", "family": "amorphous insulators on monolayer channels", "design": {"channel": "MoS2", "host": "Ti", "guest": "Al", "share": 0.1, "nitrogen": 0}, "what": "band alignment of amorphous Ti₀.₉Al₀.₁O₁.₉₅ and monolayer MoS₂, as the mean of 15 stacks", "method": "A stack is periodic, with one perfect trigonal prismatic sheet of 12 formula units between the two faces of a film of the insulator. The film was melted and quenched alone by the learned potential PET-MAD, with every mass set to 25 u, and four hydrogens on each face, which extra anions balance (two H₂O in an oxide). Restraints kept it within 21 Å, the anions apart, and each hydrogen on an anion near its face. That potential, with D3's dispersion, laid the sheet on the film and set the stack's height. Then r²SCAN+rVV10 relaxed its atoms for up to about eight steps at Γ, and r²SCAN at one other k-point lined up the sheet and the film's middle by the potentials at their atoms. The insulator's edges are medians over 6 cells of the glass alone, which PET-MAD quenched and r²SCAN relaxed. They are from PBE0 with 1/ε∞ of exact exchange, in one snapshot of PET-MAD's zero-point and 300 K vibrations. The sheet is cut from the 2H crystal, as r²SCAN+rVV10 relaxes that. Its edges are the free sheet's in HSE06, each moved as spin–orbit coupling moves r²SCAN's. The code is our DFT code, but for the crystal, the spin–orbit shifts and the glass's ε∞, which are VASP's. VASP is version 6.6.1, in our patched build r9 for the channel, and our patched build r10 for the permittivity. Stacks and cells of the glass are tested by their structures, with limits of our own, and those that fail are left out of the means. A stack fails if its film flew apart in the melt, if its film is polarised, if it holds a molecule of N₂, or if it partly crystallised. A cell of the glass fails for either of the last two reasons, and also counts as partly crystallised if neighbouring cations' bond-order vectors q₆ overlap by over 0.5 on average. One with a bond between two anions is also run in r²SCAN on 2×2×2 k-points, and fails unless it has a gap of at least 0.5 eV there. Any that fail several tests are counted under only one. The method's own check against measurements was made without these tests. A film counts as polarised if its ions' formal charges, such as −2 for O, add up to a dipole of over 15 e Å, or if its potential varies by over 1 eV with depth. That potential is r²SCAN's at the atoms, less the bulk glass's, averaged over each of six layers 3 Å deep, and without the part that the two surfaces share in the median of this design's films. In 6 of the 6 cells of the glass that count, the conduction edge passes over a different number of empty levels in the snapshot than at rest, so its shift with the vibrations is partly a change of level. PET-MAD gives forces in two ways, as the gradient of its energy and by a quicker direct prediction, which needn't agree with it. The glass alone was quenched with the gradient. The stacks, and the glasses in the method's own check against measurements, were quenched with the direct forces. The optical permittivity is from r²SCAN in VASP.", "check_against_measurements": {"summary": "This method failed its check, against 20 barriers for holes by photoemission on MoS₂ and WS₂ of one or more layers. A change of insulator was 1.31 eV off (root mean square), where 0.5 was allowed and predicting no change gives 1.28. The values were 1.0 eV off, and the worst, one each of TiO₂ and ZnO, 2.5 eV. Three changes of channel on silica were 0.95 eV off, against 0.57. Six conduction edges by internal photoemission were from 0.4 eV too low to 1.4 eV too high. These figures are from before hydrogen was tethered to the anions in the melt. The channel's gap, which the barrier for electrons subtracts, is unchecked, as are the density, the permittivity and the bonds.", "properties": {}}, "caveats": ["A stack has a gap if r²SCAN gives it over 0.3 eV at its one k-point. The others are averaged in, and the mean is unsound if they are the majority.", "By our own rule, a cell is partly crystallised if its cations' strongest Bragg peak is over half a perfect crystal's. Glassy ones have 0.15 to 0.4 of it, and some lie between.", "The hybrid's gaps of these glasses can miss those of real films by about 2 eV either way. Silica's is 9.9 eV against a measured 8.9 (Afanas'ev and Stesmans, 2000).", "The quick quench leaves defects in some films, such as molecules of water, or silicon with under four anions."], "caution": "Some of these results are doubtful; see the notes after them.", "against_photoemission": "This very pair wasn't compared. In the check's TiO₂ on monolayer MoS₂, the barrier for holes is within 0.1 eV of one group's measured value. In the check's TiO₂ on multilayer MoS₂, the barrier for holes is 2.49 eV above one group's measured value. Those two groups' measurements conflict by about 2.5 eV, once the calculated change with thickness is allowed for. This design may miss by another amount.", "percent_of_stacks_with_a_gap": 100.0, "channel_gap_ev": 2.088, "values": {"electron_barrier_ev": 0.434, "hole_barrier_ev": 2.292, "insulator_gap_ev": 4.813, "density_g_cm3": 3.153, "optical_permittivity": 4.28}, "standard_errors_of_sampling": {"electron_barrier_ev": 0.072, "hole_barrier_ev": 0.092, "insulator_gap_ev": 0.094, "density_g_cm3": 0.065, "optical_permittivity": 0.083}, "standard_deviation_between_stacks_ev": 0.176, "with_the_glass_edges_from": {"r2scan": {"electron_barrier_ev": -0.342, "hole_barrier_ev": 1.636}, "hse06": {"electron_barrier_ev": 0.197, "hole_barrier_ev": 2.306}, "dielectric_dependent_pbe0_at_rest": {"electron_barrier_ev": 0.482, "hole_barrier_ev": 2.609}}, "tests_of_the_structures": {"stacks": {"calculated": 16, "passed": 15, "polarised": 1}, "cells_of_the_glass": {"calculated": 6, "passed": 6}}, "estimate_for_four_sheets": {"how": "No such stack was calculated. Four free sheets' edges are placed by the potentials at their outermost sheet's atoms, in the monolayer's line-up. They are from a 6×6 k-mesh, which can widen the gap by about 0.1 eV.", "electron_barrier_ev": 0.442, "hole_barrier_ev": 2.832, "channel_gap_ev": 1.541}, "definitions": "The barrier for holes is the channel's valence edge less the insulator's, and that for electrons is the insulator's conduction edge less the channel's. By our own rule, the glass's valence edge passes over one filled level for every 20 anions, which in oxides usually puts it 0.2 to 0.7 eV under the highest, and with nitrogen can put it further. Its conduction edge passes over up to as many empty levels that are spread over fewer than ten atoms.", "notes_on_the_results": {"caveats": ["The barriers rest on the dipoles of the film's faces, which the potential and the assumed amount of hydrogen set, and the standard errors leave that out. The potential feels no long-range field, and nothing keeps a film unpolarised. So a stack's barriers are for the film's middle, between faces whose own can differ by up to 1 eV in the stacks that count. An insulator that is grown on a sheet may meet it quite differently, and its screening of the sheet's gap isn't included."]}, "run_times": ["r²SCAN and HSE06 on the channel in our DFT code, 2 runs (3 to 12 atoms): 8 to 30 s each on 16 vCPUs (AMD EPYC, Intel Xeon).", "melt and quench of the film with PET-MAD, 16 runs (130 atoms): 1,498 to 1,637 s each on 4 vCPUs (AMD EPYC).", "relaxation of the sheet on the film with PET-MAD and D3, 16 runs (166 atoms): 417 to 901 s each on 4 vCPUs (AMD EPYC).", "r²SCAN+rVV10 relaxation of the stack in our DFT code, 16 runs (166 atoms): 62 to 197 s each on 16 vCPUs (AMD EPYC, Intel Xeon).", "melt, quench and vibrations of the glass with PET-MAD, on its energy's gradient, 6 runs (106 atoms): 1,972 to 2,192 s each on 4 vCPUs (Intel Xeon).", "r²SCAN relaxation of the glass in our DFT code, 6 runs (106 atoms): 150 to 600 s each on 16 vCPUs (AMD EPYC).", "levels of the glass in our DFT code, once with HSE06 and twice with dielectric-dependent PBE0, 6 runs (106 atoms): 259 to 404 s each on 16 vCPUs (AMD EPYC)."]}